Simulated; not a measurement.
{"formula": "Al2AmCmO6", "space_group": "Imm2", "property": "orbital make-up of the electronic states", "method": {"name": "r²SCAN, with Löwdin's projections of the states", "program": "our DFT code", "known_error": "In our tests on 61 crystals, our DFT code and VASP agreed within 0.05 eV on a centre and 1 point on a share nine times in ten, but another choice of orbitals often changes a share by 10 to 60% of itself, and typically moves a centre by 0.1 eV, or by 0.3 for an early metal's d and 0.7 for a metal's p."}, "notes": ["Our DFT code projects the states on free atoms' orbitals, made orthogonal by Löwdin's method, and our own script averages over energy, so counts and shares are approximate.", "A shell's centre is the mean energy of the middle 80% of its filled states, over all its element's atoms, and its marks are the means around their 10% and 90% points. Its count includes its share of the bonds, so a formally empty shell has one too.", "What a shell has below the lowest energy that is counted, as in the 2s bands of N, O and F, is left out, so its count can be short.", "Energies are from the valence-band top, and states are counted down to −12 eV. A shell may have gaps between its marks, so its centre is a mean and needn't be a level. Weight in a distant band can pull a mark far out, and the centre too.", "In reality the 5f states of Am and Cm are much changed by spin–orbit coupling and by correlation, which are left out, so their figures are only a rough guide.", "The shares of the highest filled and the lowest empty state are means over any states that are degenerate with them. Those within 0.3 eV can differ, since a flatter band nearby can outweigh that state.", "The rest of the states lies in shells that aren't named, such as most elements' outer s, or in no orbital, as between the atoms. Most metals' empty p shells aren't projected on, so their neighbours' counts and shares take in part of that weight.", "The d shells of Am and Cm are wide enough to take in part of the neighbours' states, so their weight in the filled states can be too high.", "The remaining notes are on the crystal's structure and ground state.", "Nearly all the compounds of Am and Cm from which the hull is built are copies of like elements' compounds, so a missing competing phase is likelier than usual.", "A partly filled 5f shell has several states in r²SCAN, and a calculation can end in one that is up to 0.1 eV per atom above the lowest, with another gap and another ranking of the magnetic orders. An order of the 5f electrons can distort a crystal far more here than it really does: in our tests it strained a cubic one by 3.5%. In our tests against measurement, r²SCAN bound trivalent americium too weakly, by about 0.8 eV for each Am atom, and tetravalent by 0.4. So it can make americium divalent where it really isn't.", "The ground state's moments on americium are the spins alone, without the orbital moments that spin–orbit coupling brings. In trivalent americium, the usual kind, the orbital moment cancels the spin, so americium may really have no moment.", "r²SCAN puts the filled 5f levels of americium too high and the empty ones too low, so the real gap may be much wider than r²SCAN's, as it was by 1.5 to 2 eV in our tests of three dioxides.", "The ground state's two gaps alone don't show whether spin–orbit coupling has inverted the bands.", "r²SCAN can choose the wrong magnetic order, or give one to a crystal that really has none."], "structure": {"cell": {"a": 5.297, "b": 7.456, "c": 5.352}, "sites": [["Al", "4d", 0, 0.2499, 0], ["Am", "2a", 0, 0, 0.4949], ["Cm", "2b", 0, 0.5, 0.5052], ["O", "2a", 0, 0, 0.9378], ["O", "2b", 0, 0.5, 0.065], ["O", "8e", 0.2494, 0.2841, 0.7491]], "relaxed_in": "r²SCAN", "starting_structure": "a guess, made by putting other elements into another crystal's structure, with its cell estimated from like compounds, by learned potentials and a fit to DFT's volumes"}, "values": {"filled_shells": {"Al 3p": {"electrons_per_atom": 0.6, "centre_eV": -5.9, "lower_mark_eV": -7.5, "upper_mark_eV": -3.9}, "Am 6d": {"electrons_per_atom": 1.1, "centre_eV": -4.76, "lower_mark_eV": -7.0, "upper_mark_eV": -2.7}, "Am 5f": {"electrons_per_atom": 6.2, "centre_eV": -0.96, "lower_mark_eV": -2.5, "upper_mark_eV": -0.3}, "Cm 6d": {"electrons_per_atom": 1.2, "centre_eV": -4.65, "lower_mark_eV": -6.8, "upper_mark_eV": -2.4}, "Cm 5f": {"electrons_per_atom": 7.1, "centre_eV": -2.34, "lower_mark_eV": -3.6, "upper_mark_eV": -1.7}, "O 2p": {"electrons_per_atom": 5.0, "centre_eV": -4.23, "lower_mark_eV": -6.8, "upper_mark_eV": -2.3}}, "shares_within_0.3_eV_of_the_valence_band_top_percent": {"Am 5f": 83, "O 2p": 13, "Am 6d": 2, "the rest": 2}, "shares_within_0.3_eV_of_the_conduction_band_bottom_percent": {"Am 5f": 90, "O 2p": 6, "Am 6d": 2, "the rest": 1}, "shares_of_the_highest_filled_state_percent": {"Am 5f": 77, "O 2p": 19, "Am 6d": 2, "the rest": 2}, "shares_of_the_lowest_empty_state_percent": {"Am 5f": 97, "Am 6d": 1, "O 2p": 1, "the rest": 1}, "other_spins_edge_below_the_valence_band_top_eV": 1.12, "other_spins_edge_above_the_conduction_band_bottom_eV": 2.68, "top_and_bottom_have_opposite_spins": false}, "ground_state": {"method": "r²SCAN", "program": "our DFT code", "energy_above_hull_meV_per_atom": 9, "magnetic_order": "ferrimagnetic"}, "notes_on_the_results": {"notes": ["The remaining notes are on the crystal's structure and ground state.", "The crystal's relaxation began in space group Cm with 10 atoms in the primitive cell, and ended within 0.03 Å of the higher symmetry of space group Imm2."]}, "run_times": {"this_property": ["Our DFT code, r²SCAN single point with density of states (10 atoms, 7×7×7 k-mesh, 13×13×13 k-mesh for the density of states, spin-polarised): 2.4 min on 16 vCPUs (Intel Xeon)."]}}